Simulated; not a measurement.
{"formula": "Dy2OS2", "space_group": "Pnma", "property": "infrared spectrum", "method": {"name": "r²SCAN, from the harmonic vibrations at Γ and the Born charges", "program": "our DFT code", "known_error": "In our tests of r²SCAN on 200 measured infrared and Raman lines of 41 crystals, half of the frequencies were within 1.6% and nine in ten within 7%, soft ones worst, but no intensity was compared with a measurement; none of those tests used our PAW files with 4f in the core."}, "notes": ["By symmetry, the optical modes are 10Ag + 5B1g + 10B2g + 5B3g, seen in Raman spectra alone; 9B1u + 4B2u + 9B3u, seen in infrared spectra alone; and 5Au, seen in neither.", "Only a few kinds of bond are examined in naming a mode's motion, so it may also stretch others.", "The lines are at their harmonic, transverse frequencies. Stability away from Γ wasn't calculated. Intensities are areas, averaged over directions and for a mole of the formula as it's written. A relative one has the largest as 100, and is null where symmetry forbids the line. Brackets give the direction of the field that is absorbed. Only the main shares of the kinetic energy are given.", "The remaining notes are on the crystal's structure and ground state.", "Dy is calculated as trivalent, with its 4f electrons held in the core, so their moment and levels are left out. Its PAW file is pslibrary's, regenerated with an added f projector that was set by agreement with VASP.", "The gap in r²SCAN is usually too narrow, but the 4f levels that are left out, above all Pr's and Tb's, can really lie inside a wide gap, and make the real one narrower still."], "values": {"infrared_active_lines": 22, "strongest_line_cm-1": 189, "its_intensity_km_per_mol": 606, "total_intensity_km_per_mol": 3338, "highest_polar_longitudinal_frequency_cm-1": 538, "lines": [{"frequency_cm-1": 29, "symmetry": "Au", "relative_intensity": null, "raman_active": false, "kinetic_energy": "Dy 84%"}, {"frequency_cm-1": 39, "symmetry": "B3u (∥ a)", "relative_intensity": 0, "raman_active": false, "kinetic_energy": "Dy 80%, S 16%"}, {"frequency_cm-1": 63, "symmetry": "B3g", "relative_intensity": null, "raman_active": true, "kinetic_energy": "Dy 85%"}, {"frequency_cm-1": 64, "symmetry": "Ag", "relative_intensity": null, "raman_active": true, "kinetic_energy": "Dy 87%"}, {"frequency_cm-1": 65, "symmetry": "B1u (∥ c)", "relative_intensity": 0, "raman_active": false, "kinetic_energy": "Dy 83%"}, {"frequency_cm-1": 66, "symmetry": "B1g", "relative_intensity": null, "raman_active": true, "kinetic_energy": "Dy 87%"}, {"frequency_cm-1": 73, "symmetry": "B2g", "relative_intensity": null, "raman_active": true, "kinetic_energy": "Dy 92%"}, {"frequency_cm-1": 84, "symmetry": "Au", "relative_intensity": null, "raman_active": false, "kinetic_energy": "Dy 95%"}, {"frequency_cm-1": 84, "symmetry": "B2u (∥ b)", "relative_intensity": 0, "raman_active": false, "kinetic_energy": "Dy 95%"}, {"frequency_cm-1": 87, "symmetry": "Ag", "relative_intensity": null, "raman_active": true, "kinetic_energy": "Dy 93%"}, {"frequency_cm-1": 102, "symmetry": "B1g", "relative_intensity": null, "raman_active": true, "kinetic_energy": "Dy 99%"}, {"frequency_cm-1": 102, "symmetry": "B3g", "relative_intensity": null, "raman_active": true, "kinetic_energy": "Dy 99%"}, {"frequency_cm-1": 103, "symmetry": "B2g", "relative_intensity": null, "raman_active": true, "kinetic_energy": "Dy 78%, S 21%"}, {"frequency_cm-1": 111, "symmetry": "B1u (∥ c)", "relative_intensity": 3, "raman_active": false, "kinetic_energy": "Dy 87%"}, {"frequency_cm-1": 122, "symmetry": "B3u (∥ a)", "relative_intensity": 6, "raman_active": false, "kinetic_energy": "Dy 81%, S 19%"}, {"frequency_cm-1": 129, "symmetry": "B2g", "relative_intensity": null, "raman_active": true, "kinetic_energy": "Dy 91%"}, {"frequency_cm-1": 133, "symmetry": "Ag", "relative_intensity": null, "raman_active": true, "kinetic_energy": "Dy 92%"}, {"frequency_cm-1": 147, "symmetry": "B1u (∥ c)", "relative_intensity": 0, "raman_active": false, "kinetic_energy": "Dy 97%"}, {"frequency_cm-1": 148, "symmetry": "B3u (∥ a)", "relative_intensity": 22, "raman_active": false, "kinetic_energy": "Dy 63%, S 37%"}, {"frequency_cm-1": 167, "symmetry": "B2g", "relative_intensity": null, "raman_active": true, "kinetic_energy": "Dy 72%, S 28%"}, {"frequency_cm-1": 168, "symmetry": "Ag", "relative_intensity": null, "raman_active": true, "kinetic_energy": "Dy 80%, S 19%"}, {"frequency_cm-1": 170, "symmetry": "B3u (∥ a)", "relative_intensity": 24, "raman_active": false, "kinetic_energy": "Dy 50%, S 50%"}, {"frequency_cm-1": 179, "symmetry": "B1u (∥ c)", "relative_intensity": 0, "raman_active": false, "kinetic_energy": "S 83%"}, {"frequency_cm-1": 189, "symmetry": "B2u (∥ b)", "relative_intensity": 100, "raman_active": false, "kinetic_energy": "S 82%, Dy 17%"}, {"frequency_cm-1": 192, "symmetry": "B3g", "relative_intensity": null, "raman_active": true, "kinetic_energy": "S 87%"}, {"frequency_cm-1": 194, "symmetry": "Au", "relative_intensity": null, "raman_active": false, "kinetic_energy": "S 88%"}, {"frequency_cm-1": 196, "symmetry": "Ag", "relative_intensity": null, "raman_active": true, "kinetic_energy": "S 91%"}, {"frequency_cm-1": 196, "symmetry": "B1g", "relative_intensity": null, "raman_active": true, "kinetic_energy": "S 90%"}, {"frequency_cm-1": 197, "symmetry": "B1u (∥ c)", "relative_intensity": 61, "raman_active": false, "kinetic_energy": "S 81%, Dy 18%"}, {"frequency_cm-1": 205, "symmetry": "Ag", "relative_intensity": null, "raman_active": true, "kinetic_energy": "S 71%, Dy 29%"}, {"frequency_cm-1": 211, "symmetry": "B2g", "relative_intensity": null, "raman_active": true, "kinetic_energy": "S 60%, Dy 39%"}, {"frequency_cm-1": 216, "symmetry": "B3u (∥ a)", "relative_intensity": 5, "raman_active": false, "kinetic_energy": "S 75%, Dy 22%"}, {"frequency_cm-1": 227, "symmetry": "B2g", "relative_intensity": null, "raman_active": true, "kinetic_energy": "S 88%"}, {"frequency_cm-1": 231, "symmetry": "Au", "relative_intensity": null, "raman_active": false, "kinetic_energy": "S 93%"}, {"frequency_cm-1": 235, "symmetry": "B2u (∥ b)", "relative_intensity": 31, "raman_active": false, "kinetic_energy": "S 95%"}, {"frequency_cm-1": 239, "symmetry": "B3u (∥ a)", "relative_intensity": 34, "raman_active": false, "kinetic_energy": "S 80%, Dy 17%"}, {"frequency_cm-1": 244, "symmetry": "B1g", "relative_intensity": null, "raman_active": true, "kinetic_energy": "S 97%"}, {"frequency_cm-1": 246, "symmetry": "B3g", "relative_intensity": null, "raman_active": true, "kinetic_energy": "S 98%"}, {"frequency_cm-1": 264, "symmetry": "B1u (∥ c)", "relative_intensity": 66, "raman_active": false, "kinetic_energy": "S 83%"}, {"frequency_cm-1": 271, "symmetry": "Ag", "relative_intensity": null, "raman_active": true, "kinetic_energy": "S 90%"}, {"frequency_cm-1": 289, "symmetry": "B2g", "relative_intensity": null, "raman_active": true, "kinetic_energy": "S 88%"}, {"frequency_cm-1": 297, "symmetry": "B1u (∥ c)", "relative_intensity": 4, "raman_active": false, "kinetic_energy": "S 93%"}, {"frequency_cm-1": 297, "symmetry": "Ag", "relative_intensity": null, "raman_active": true, "kinetic_energy": "S 94%"}, {"frequency_cm-1": 298, "symmetry": "B3u (∥ a)", "relative_intensity": 7, "raman_active": false, "kinetic_energy": "S 84%"}, {"frequency_cm-1": 313, "symmetry": "B2g", "relative_intensity": null, "raman_active": true, "kinetic_energy": "S 89%"}, {"frequency_cm-1": 378, "symmetry": "B2u (∥ b)", "relative_intensity": 71, "raman_active": false, "kinetic_energy": "O 93%", "motion": "stretches Dy–O"}, {"frequency_cm-1": 378, "symmetry": "Au", "relative_intensity": null, "raman_active": false, "kinetic_energy": "O 94%", "motion": "stretches Dy–O"}, {"frequency_cm-1": 418, "symmetry": "Ag", "relative_intensity": null, "raman_active": true, "kinetic_energy": "O 95%", "motion": "stretches Dy–O"}, {"frequency_cm-1": 419, "symmetry": "B2g", "relative_intensity": null, "raman_active": true, "kinetic_energy": "O 93%", "motion": "stretches Dy–O"}, {"frequency_cm-1": 423, "symmetry": "B3u (∥ a)", "relative_intensity": 7, "raman_active": false, "kinetic_energy": "O 82%, S 16%", "motion": "stretches Dy–O"}, {"frequency_cm-1": 425, "symmetry": "B1u (∥ c)", "relative_intensity": 46, "raman_active": false, "kinetic_energy": "O 84%", "motion": "stretches Dy–O"}, {"frequency_cm-1": 458, "symmetry": "B3g", "relative_intensity": null, "raman_active": true, "kinetic_energy": "O 99%", "motion": "stretches Dy–O"}, {"frequency_cm-1": 458, "symmetry": "B1g", "relative_intensity": null, "raman_active": true, "kinetic_energy": "O 99%", "motion": "stretches Dy–O"}, {"frequency_cm-1": 488, "symmetry": "B3u (∥ a)", "relative_intensity": 62, "raman_active": false, "kinetic_energy": "O 89%", "motion": "stretches Dy–O"}, {"frequency_cm-1": 509, "symmetry": "Ag", "relative_intensity": null, "raman_active": true, "kinetic_energy": "O 96%", "motion": "stretches Dy–O"}, {"frequency_cm-1": 513, "symmetry": "B2g", "relative_intensity": null, "raman_active": true, "kinetic_energy": "O 95%", "motion": "stretches Dy–O"}, {"frequency_cm-1": 537, "symmetry": "B1u (∥ c)", "relative_intensity": 0, "raman_active": false, "kinetic_energy": "O 93%", "motion": "stretches Dy–O"}]}, "structure": {"cell": {"a": 15.536, "b": 3.796, "c": 6.727}, "sites": [["Dy", "4c", 0.0408, 0.25, 0.2054], ["Dy", "4c", 0.1645, 0.25, 0.7557], ["O", "4c", 0.0307, 0.25, 0.8689], ["S", "4c", 0.3187, 0.25, 0.5454], ["S", "4c", 0.4004, 0.25, 0.0133]], "relaxed_in": "r²SCAN", "starting_structure": "a measured one from the Crystallography Open Database"}, "ground_state": {"method": "r²SCAN", "program": "our DFT code", "energy_above_hull_meV_per_atom": 12, "magnetic_order_without_4f_moments": "none"}, "notes_on_the_results": {"notes": ["The Born charges, as means over directions and each element's atoms, are 3.98 for Dy, −2.94 for O and −2.51 for S. A line's dipole needn't follow from the mean Born charges, since their principal values run from −2.82 to −1.77 for S."]}, "run_times": {"this_property": ["Our DFT code, r²SCAN DFPT Γ-point phonons, permittivity and Born charges with their ground state (20 atoms, 40 k-points, 384-point k-mesh for the field's response in a reduced basis): 12 min on 16 vCPUs (AMD EPYC)."]}}